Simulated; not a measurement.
{"kind": "a ferroelectric domain wall's energy and its barrier to moving", "material": "Hf₀.₅Zr₀.₅O₂ (ordered, in planes that alternate along c)", "phase": "the polar orthorhombic phase (Pca2₁), with its long axis a, its polar and spacer layers of oxygen stacked along b, and its polar axis c. Its non-polar parent is taken as the cubic fluorite", "condition": "on its own relaxed lattice", "wall": "180° wall on (010), with the tetragonal pattern kept and the polar layers in register", "domains": "B is A under the operation (−a,b,−c) about a cation's site of the cubic fluorite. The tetragonal pattern is the oxygen columns' alternating shift along a.", "route": "As the wall moves, the threefold oxygens pass through the cations' plane, into the next tetrahedron along c. A layer that is half switched shears towards the monoclinic phase, and isn't counted as a form of this wall.", "method": "Plane-wave PAW DFT at 0 K, with no applied field and no zero-point energy, in our DFT code, whose builds are named with the runs below. The main method is r²SCAN+rVV10, on whose forces the structures were relaxed. The periodic cell has 132 sites and two walls, and is 55 Å long. Its first two vectors are the single domain's, and its third was free. The two domains were joined at a plane and relaxed, from 1 start. The learned potential PET-MAD then relaxed 15 shaken or shifted copies of one wall, and found no other low form that passed our tests, which bar a sheared one. The step is a climbing elastic band of 11 images, on which one wall moves by 5.04 Å to its next like place, everywhere at once. PET-MAD relaxed 4 starting paths, and DFT 1 of them, with steps that the potential proposed. For those starts and steps, a rough term for long-range electric fields was added to the potential. All that was done again in r²SCAN and PBEsol, each from its own relaxed crystal. The values in LDA and HSE06 are single points on the main method's structures, stretched to each one's own lattice, which tend to agree better than separate relaxations would. Our DFT code's energies are on a 4×4×1 k-mesh through Γ, where the relaxations had it shifted, at a cutoff of 540 eV (510 in HSE06). Its search for lower electronic states was on for each of those points, which were closed shells, without spin. A real wall moves far more easily, by small nuclei and with the help of heat.", "numerical_checks": "In a few early wurtzites and PbTiO₃, VASP's wall energies and barriers on the same structures lay within 3% of these. In 19 walls a search three times as wide changed no energy by over 0.1%, and lowered no barrier by over 3.4 mJ/m² (7%). In short cells of 17 wurtzites and PbTiO₃ the RPA's wall energies lay 3 to 14% over r²SCAN's, and its barriers within 9%. In AgI, CuI and CuBr its energies were 25 to 290% higher, and its barriers up to 41%. In nine fluorites its energies lay within 3%, but for the Pbca wall's, which were about 10 mJ/m² (35 to 71%) lower, and its barriers were up to 54% higher. In longer cells GaN's values moved by under 1%, and the energy and barrier of PbTiO₃'s 90° wall by 1.5 and 11%.", "series": ["Domain walls in Hf₀.₅Zr₀.₅O₂ (ordered, in planes that alternate along c), on its own relaxed lattice, changing the wall", "The 180° wall on (010), with the tetragonal pattern kept and the polar layers in register, moving so that the threefold oxygens pass through the cations' plane, into the next tetrahedron along c, in crystals of the fluorite family on their own lattices, changing the crystal"], "lab_check": "No measured wall energy, barrier or binding energy was found for HfO₂ or ZrO₂, so these values are unchecked. Of the first twelve 180° walls calculated in Hf₀.₅Zr₀.₅O₂, the main method's lowest is the one that is locally Pbca, which is the one that has been imaged (PMC8814215). That is a weak test, since earlier calculations agree. A preprint's line scans find more La at two of HfO₂'s walls than in the domains (arXiv:2603.15041), and our mark, set beforehand, was that La paired with a vacancy binds by over 0.05 eV at more than half of the walls. It does so at four of the six that were calculated, one of them by only 0.07 eV, and the other two give no binding, since the vacancy hops. That too is weak, as it tests only a sign, and our rule for telling a hop was settled after those runs.", "doubts": ["Some of these results are doubtful; see the notes after them."], "wall_energy_mJ_per_m2": {"r²SCAN+rVV10": 368.6, "r²SCAN": 337.5, "PBEsol": 351.3, "LDA": 394.5, "HSE06": 329.1}, "barrier_to_one_step_mJ_per_m2": {"r²SCAN+rVV10": 547.0, "r²SCAN": 542.2, "PBEsol": 511.6, "LDA": 524.6, "HSE06": 526.5}, "agreement": "The methods agree on the sign of the wall's energy, and span 17% of the largest value. The methods agree on the sign of the barrier, and span 6% of the largest value.", "frame": "The wall lies in the xy plane, with the domain A above it and B below, and a step moves it upwards, so that B grows. From the non-polar parent, A's cations are shifted against its anions towards +x, and B's towards −x, and at a 90° wall both towards +z as well. A row is a line of atoms along x.", "in_r²SCAN+rVV10": {"single_domain": {"lattice_Å": {"a": 5.251, "b": 5.039, "c": 5.063}, "change_of_polarisation_as_the_wall_passes_by_Berry_phases_µC_per_cm2": 134.4}, "expansion_across_the_wall_pm": 9, "offset_of_A's_cation_lattice_from_B's_along_x_and_y_pm": [1, -7], "rows_across_the_wall": {"columns": "element, height above the wall (Å), shift along x (Å) from the middle of its four cations in the cubic parent", "rows": ["O -7.6 0.554", "O -7.6 0.562", "O -5.0 0.010", "O -5.0 0.011", "O -2.5 0.408", "O -2.5 0.483", "O 0.0 0.000", "O 0.0 0.000", "O 2.5 -0.407", "O 2.5 -0.483", "O 5.0 -0.011", "O 5.0 -0.011", "O 7.6 -0.554", "O 7.6 -0.562"]}, "bonds_and_charges": {"about": "An ion's neighbours are the counter-ions within 1.27 times the mean of its three shortest bonds.", "in_a_domain": {"O": {"least_and_most_Bader_charge": [-1.36, -1.34]}, "Hf": {"ions_by_number_of_neighbours": {"7": 2}, "shortest_mean_longest_bond_Å": [2.032, 2.144, 2.233], "least_and_most_Bader_charge": [2.73, 2.73]}, "Zr": {"ions_by_number_of_neighbours": {"7": 2}, "shortest_mean_longest_bond_Å": [2.032, 2.159, 2.246], "least_and_most_Bader_charge": [2.69, 2.69]}}, "within_2.9_Å_of_the_wall": {"O": {"least_and_most_Bader_charge": [-1.38, -1.33]}, "Hf": {"ions_by_number_of_neighbours": {"7": 2}, "shortest_mean_longest_bond_Å": [2.031, 2.156, 2.346], "least_and_most_Bader_charge": [2.73, 2.73]}, "Zr": {"ions_by_number_of_neighbours": {"7": 2}, "shortest_mean_longest_bond_Å": [2.021, 2.183, 2.436], "least_and_most_Bader_charge": [2.69, 2.69]}}, "the_same_at_the_top_of_the_step": {"O": {"least_and_most_Bader_charge": [-1.4, -1.26]}, "Hf": {"ions_by_number_of_neighbours": {"7": 2}, "shortest_mean_longest_bond_Å": [1.952, 2.15, 2.268], "least_and_most_Bader_charge": [2.73, 2.73]}, "Zr": {"ions_by_number_of_neighbours": {"7": 2}, "shortest_mean_longest_bond_Å": [1.952, 2.162, 2.282], "least_and_most_Bader_charge": [2.69, 2.69]}}}, "step": {"wall's_area_in_the_cell_Å2": 26.6, "images'_energies_meV": [0, 119, 689, 907, 744, 143, 89, 371, 674, 341, 356, 239, 0], "share_of_the_step's_dipole_by_formal_charges": [0.0, -0.2, -0.16, 0.04, 0.24, 0.34, 0.42, 0.23, 0.32, 0.38, 0.35, 0.87, 1.0], "furthest_move": "O, by 2.12 Å"}}, "in_r²SCAN": {"lattice_Å": {"a": 5.266, "b": 5.051, "c": 5.078}, "change_of_polarisation_as_the_wall_passes_by_Berry_phases_µC_per_cm2": 137.3}, "in_PBEsol": {"lattice_Å": {"a": 5.242, "b": 5.034, "c": 5.056}, "change_of_polarisation_as_the_wall_passes_by_Berry_phases_µC_per_cm2": 134.1}, "band_edges": {"about": "On the k-mesh, with the potentials lined up in the middles of the domains.", "r²SCAN+rVV10": {"gap_of_a_single_domain_eV": 4.511, "gap_of_the_cell_with_walls_eV": 4.438, "shifts_of_its_valence_and_conduction_edges_eV": [0.09, 0.01]}, "HSE06": {"gap_of_a_single_domain_eV": 5.624, "gap_of_the_cell_with_walls_eV": 5.546, "shifts_of_its_valence_and_conduction_edges_eV": [0.09, 0.02]}}, "structure_in_r²SCAN+rVV10": {"about": "The atoms within 5.5 Å of the plane where the domains were joined, in Å.", "cell": [[5.063, 0.0, 0.0], [0.0, 5.251, 0.0], [0.0, -0.001, 55.614]], "atoms": ["O 1.261 1.245 -5.252", "O 3.809 1.459 -5.251", "O 1.262 3.862 -4.894", "O 3.808 4.095 -4.896", "Hf -0.016 2.519 -3.901", "Zr 2.517 0.182 -3.882", "O -0.830 0.854 -2.792", "O 1.699 1.929 -2.842", "O -0.754 3.446 -2.275", "O 1.774 4.590 -2.235", "Hf 0.047 -0.062 -1.206", "Zr 2.622 2.728 -1.231", "O 1.253 1.150 0.021", "O 3.807 1.482 -0.013", "O 1.256 3.698 -0.015", "O 3.804 4.185 0.024", "Hf -0.050 2.694 1.214", "Zr 2.438 -0.096 1.240", "O 0.828 1.777 2.800", "O 3.361 0.703 2.850", "O 0.751 4.436 2.284", "O 3.286 3.293 2.243", "Hf 0.013 0.113 3.910", "Zr 2.543 2.450 3.890", "O 1.251 1.173 5.259", "O 3.799 1.387 5.260", "O 1.251 3.787 4.905", "O 3.798 4.021 4.902"]}, "notes_on_the_results": {"doubts": ["Only the band's two ends follow the named route, as on the way its dipole runs back by up to 31% of the step's in at least one functional. So the barrier is that of carrying a row of oxygens by 2.1 Å, and isn't what limits the wall, which steps far more easily by its other route."]}, "run_times": ["r²SCAN+rVV10 relaxation of the unit cell in our DFT code, with starts or steps proposed by the learned potential PET-MAD, and its Berry phases (12 atoms): 55 s on 8 vCPUs (AMD EPYC).", "r²SCAN+rVV10 relaxations and elastic bands of a clean wall in our DFT code, with starts or steps proposed by the learned potential PET-MAD and a rough term for long-range fields (132 atoms): 5,385 s on 16 vCPUs (AMD EPYC).", "r²SCAN+rVV10 single points in our DFT code, with a search for lower electronic states (132 atoms): 1,049 s on 16 vCPUs (AMD EPYC).", "LDA relaxation of the unit cell in our DFT code, with starts or steps proposed by the learned potential PET-MAD, and its Berry phases (12 atoms): 55 s on 8 vCPUs (AMD EPYC).", "LDA single points in our DFT code, with a search for lower electronic states (132 atoms): 253 s on 16 vCPUs (Intel Xeon).", "HSE06 relaxation of the unit cell in our DFT code, with starts or steps proposed by the learned potential PET-MAD (12 atoms): 60 s on 8 vCPUs (AMD EPYC).", "HSE06 single points in our DFT code, with a search for lower electronic states (132 atoms): 6,119 s on 32 vCPUs (Intel Xeon).", "r²SCAN relaxation of the unit cell in our DFT code, with starts or steps proposed by the learned potential PET-MAD, and its Berry phases (12 atoms): 61 s on 8 vCPUs (AMD EPYC).", "r²SCAN relaxations and elastic bands of a clean wall in our DFT code, with starts or steps proposed by the learned potential PET-MAD and a rough term for long-range fields (132 atoms): 4,272 s on 16 vCPUs (AMD EPYC).", "r²SCAN single points in our DFT code, with a search for lower electronic states (132 atoms): 2,294 s on 16 vCPUs (Intel Xeon).", "PBEsol relaxation of the unit cell in our DFT code, with starts or steps proposed by the learned potential PET-MAD, and its Berry phases (12 atoms): 62 s on 8 vCPUs (AMD EPYC).", "PBEsol relaxations and elastic bands of a clean wall in our DFT code, with starts or steps proposed by the learned potential PET-MAD and a rough term for long-range fields (132 atoms): 4,071 s on 16 vCPUs (AMD EPYC).", "PBEsol single points in our DFT code, with a search for lower electronic states (132 atoms): 413 s on 16 vCPUs (Intel Xeon)."]}